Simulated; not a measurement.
{"formula": "Sr2AcPaAs4", "space_group": "P2/m", "property": "effective masses", "method": {"name": "r²SCAN+rVV10 without spin–orbit coupling or phonons, as the bare bands' conductivity masses, averaged over each edge's carriers at 300 K", "program": "The DFT code and BoltzTraP2 26.3.1", "known_error": "We have no test on f bands, whose masses depend strongly on the functional."}, "notes": ["A carrier's mass is the harmonic mean over directions.", "The distance to the next band is the least at one k-point, among the states within 0.1 eV of the edge.", "In reality an actinide's 5f bands are much changed by spin–orbit coupling and by correlation, which are left out, so the figures for any edge that is made of them are only a rough guide.", "Coordinates of k are in the reciprocal axes of the conventional cell.", "The remaining notes are on the crystal's structure and ground state.", "Few compounds of Pa have been made, so a missing competing phase is likelier than usual."], "caution": "The crystal's structure or ground state is in some doubt; see the notes after the results.", "structure": {"cell": {"a": 7.579, "b": 4.381, "c": 7.606, "beta": 109.33}, "sites": [["Sr", "1a", 0, 0, 0], ["Sr", "1f", 0, 0.5, 0.5], ["Ac", "1e", 0.5, 0.5, 0], ["Pa", "1g", 0.5, 0, 0.5], ["As", "2m", 0.2701, 0, 0.7301], ["As", "2n", 0.2785, 0.5, 0.2797]], "relaxed_in": "r²SCAN+rVV10", "starting_structure": "a calculated one from the Alexandria database"}, "values": {"electron_mass_mₑ": 0.54, "electron_masses_by_direction_mₑ": {"at 3° from [101]": 0.36, "along b": 0.43, "at 3° from [10−1]": 1.9}, "electron_density_of_states_mass_mₑ": 0.64, "effective_density_of_conduction_states_at_300_K_per_cm3": 1.3e+19, "conduction_bottom_at": "Γ", "distance_to_the_next_conduction_band_eV": 0.07, "hole_mass_mₑ": 0.47, "hole_masses_by_direction_mₑ": {"at 15° from [101]": 0.26, "along b": 0.7, "at 15° from [10−1]": 1.0}, "hole_density_of_states_mass_mₑ": 0.53, "effective_density_of_valence_states_at_300_K_per_cm3": 9.7e+18, "valence_top_at": "zone-boundary point k = (0.5, 0, −0.5)", "distance_to_the_next_valence_band_eV": 0.23}, "ground_state": {"method": "r²SCAN+rVV10", "program": "dft", "energy_above_hull_meV_per_atom": 40, "magnetic_order": "none"}, "notes_on_the_results": {"notes": ["The remaining notes are on the crystal's structure and ground state.", "At its size, the gap in r²SCAN+rVV10 is typically 20 to 40% too narrow, by our tests, and can be under half the real one."]}, "run_times": {"this_property": ["r²SCAN+rVV10 single point with band energies, 5 runs (8 atoms, 96 k-points): from 18 s (bands at 72 k-points) to 42 s (bands at 264 k-points) on 16 vCPUs (Intel Xeon), summing to 2.8 min.", "r²SCAN+rVV10 single point with band energies (8 atoms, 96 k-points, bands at 5 k-points): 63 s on 4 vCPUs (Intel Xeon).", "BoltzTraP2, band interpolation and Boltzmann transport (8 atoms, 8 bands, 595 irreducible k-points): 30 s on 4 vCPUs (Intel Xeon).", "Together these used 52 vCPU-minutes."]}}